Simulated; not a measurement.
{"material": "amorphous Si₆₀N₄₀ at 2.742 g/cm³", "nominal_atomic_percent": {"N": 40.0, "Si": 60.0}, "how_its_cells_were_made": "Learned potentials (NEPs) cooled 6 melts of about 100 atoms (starting temperature 3200 to 3600 K) at 5.8 to 89 K/ps, at the stated density. Of several coolings of each, the amorphous one of lowest energy was annealed by the learned potential PET-MAD. The amorphous ones were 6 from NEP89. VASP, in r²SCAN+rVV10 without spin, then relaxed each glass's atoms at 0 K. Springs hindered gas molecules from forming while it was hot. The density is an input. So fast a quench leaves far more dangling bonds than a real film has, and the composition may really crystallise or unmix.", "cell": "Number 3 of 6. One cell's values scatter about the glass's.", "atoms_in_the_cell": {"N": 40, "Si": 60}, "structure": {"method": "A learned potential's quench, last relaxed in r²SCAN+rVV10 by our DFT code.", "cubic_cell_side_angstrom": 11.079, "positions_angstrom": {"N": [[2.2, 10.15, 1.17], [2.28, 10.05, 4.12], [5.01, 1.77, 8.26], [4.45, 6.1, 1.27], [0.36, 8.46, 10.8], [8.93, 1.08, 10.99], [4.56, 10.18, 9.05], [6.85, 3.33, 9.89], [0.52, 0.88, 0.07], [10.96, 2.21, 4.96], [10.18, 2.53, 2.17], [0.21, 8.38, 7.76], [0.17, 8.16, 4.79], [7.37, 7.2, 1.88], [0.2, 10.68, 6.1], [7.68, 2.64, 7.15], [6.09, 0.86, 10.75], [1.77, 10.23, 9.34], [5.71, 2.98, 3.53], [10.01, 10.32, 9.22], [2.87, 0.19, 7.0], [4.81, 8.81, 2.22], [1.51, 7.65, 2.32], [6.26, 0.27, 3.46], [3.75, 1.15, 2.5], [3.38, 1.09, 10.67], [5.86, 8.18, 10.76], [7.29, 9.95, 1.3], [7.13, 0.06, 6.12], [8.27, 2.05, 4.29], [8.66, 8.26, 10.63], [2.68, 3.1, 4.17], [1.11, 0.96, 2.9], [7.21, 9.22, 8.38], [4.8, 3.21, 0.73], [1.96, 2.89, 1.23], [8.93, 8.77, 6.28], [3.03, 7.88, 10.95], [4.59, 1.45, 5.39], [7.44, 2.4, 1.54]], "Si": [[5.95, 5.33, 7.33], [6.3, 3.0, 8.22], [7.51, 7.83, 3.55], [6.28, 2.48, 0.22], [0.61, 1.84, 1.56], [9.91, 7.19, 4.1], [3.5, 2.11, 1.02], [4.18, 2.23, 3.87], [4.68, 4.85, 0.05], [10.01, 6.1, 2.01], [9.01, 3.83, 7.29], [9.77, 2.87, 3.87], [10.89, 2.52, 8.3], [8.44, 9.61, 9.55], [1.22, 5.85, 2.2], [0.33, 9.3, 9.24], [5.18, 8.97, 5.59], [1.48, 4.32, 0.35], [6.31, 4.62, 3.44], [10.09, 7.41, 0.02], [2.09, 3.43, 7.65], [6.96, 1.85, 3.15], [2.01, 0.05, 10.8], [2.45, 11.0, 2.66], [1.84, 8.32, 4.03], [2.47, 4.86, 4.05], [4.54, 7.8, 0.75], [9.04, 2.51, 0.86], [3.19, 8.23, 6.59], [10.46, 1.14, 6.28], [4.77, 0.69, 9.68], [1.44, 1.85, 4.36], [6.29, 9.79, 2.69], [10.3, 0.79, 10.0], [7.56, 11.06, 11.06], [7.32, 8.34, 0.61], [3.06, 9.98, 8.15], [10.44, 3.86, 10.45], [8.15, 1.43, 5.99], [8.65, 6.95, 6.32], [10.68, 9.04, 6.24], [1.88, 11.01, 5.56], [7.36, 9.48, 6.66], [7.69, 5.47, 1.63], [4.22, 7.99, 3.71], [5.65, 8.79, 9.11], [3.79, 1.67, 6.96], [6.81, 6.09, 5.18], [2.87, 4.61, 9.64], [0.92, 6.78, 7.98], [1.24, 5.19, 6.18], [5.67, 0.09, 5.12], [2.78, 6.9, 9.49], [6.92, 5.06, 10.36], [8.19, 5.78, 8.38], [10.05, 4.89, 5.27], [1.73, 8.52, 0.82], [4.42, 5.81, 3.02], [4.55, 7.07, 8.04], [10.28, 5.86, 9.39]]}}, "density": {"method": "It's an input.", "g_per_cm3": 2.74}, "pressure": {"method": "The static pressure at that density, in r²SCAN+rVV10 by our DFT code.", "known_error": "It was within 1.5 GPa of VASP's in 19 films. It depends on the quench, and isn't a prediction of a deposited film's stress.", "gpa": -2.6}, "thermal_conductivity": {"method": "Calculated by the harmonic theory of Allen and Feldman, in r²SCAN+rVV10 without spin, by our plane-wave PAW DFT code. That relaxed the cell's atoms again at its volume, to 0.003 eV/Å, and found its force constants by perturbation theory, at 500 eV and the k-point (¼, ¼, ¼). They were interpolated to 4×4×4 wavevectors. The long-ranged forces of the Born charges are left out in this cell, where the filled and empty levels at that k-point, which may be a defect's, lie within 0.5 eV, and the levels there are smeared by 0.05 eV. A mode's diffusivity sums its couplings to the others by the heat flux, and we gave that sum's delta function a Gaussian's standard deviation of 1.4 meV, which is four spacings of the lower half of the modes. The modes have Bose–Einstein statistics, and the structure is frozen at every temperature. Anharmonicity, the long free paths of sound waves, any electrons' heat and a film's interfaces are left out.", "known_error": "It failed its check, and can read far too low. For 17 films of silicon nitride, silicon and carbon at room temperature, it gave a median 0.7 of the measured value, and 0.4 to 1.0 for eight in ten. It told them apart no better than one constant does. Hydrogenated silicon came out at a third of the measured value, and a bulk diamond-like carbon at under a tenth. Three carbon films read 0.8 to 1.5 at room temperature, and 0.4 to 0.9 at 100 K.", "cautions": ["Some of these results are doubtful; see the notes after them."], "at_300_k_w_per_m_k": 1.05, "along_x_y_and_z_at_300_k_w_per_m_k": [1.2, 0.872, 1.06], "by_temperature_w_per_m_k": {"100 K": 0.481, "150 K": 0.716, "200 K": 0.872, "250 K": 0.976, "300 K": 1.05, "400 K": 1.13, "500 K": 1.18, "600 K": 1.21}, "notes_on_the_results": {"cautions": ["In this cell, halving or doubling the Gaussian changes the value at 100 K by 21%."]}}, "run_times": ["r²SCAN+rVV10 relaxation, perturbation theory and Allen–Feldman sums in our DFT code (100 atoms): 499 s on 16 vCPUs (AMD EPYC)."]}